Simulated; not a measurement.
{"formula": "Bi2O2Se", "space_group": "C2/c", "property": "phonon spectrum", "method": {"name": "harmonic phonons by finite displacements in r²SCAN+rVV10", "program": "The DFT code for the forces and phonopy 4.13 for the interpolation, with our own scripts for the force constants and sums", "known_error": "In our tests of r²SCAN on insulators without moments, the highest optical frequency at Γ, without any longitudinal shift, was typically 1.3% from the measured one (91 crystals) and the entropy at 298 K 1.2% (62), with nine in ten within about 6 and 4%, but one soft polar mode was 30% too low."}, "notes": ["The force constants are from frozen waves at 6 distinct wavevectors, on a superlattice that is at least 12 Å across. One further wave was calculated apart, and the interpolation doesn't use it.", "The LO–TO splitting is from Born charges and ε∞ found by perturbation theory with r²SCAN.", "The optical frequencies at Γ are without the shift of the longitudinal modes.", "The sums over the modes are given whether or not the crystal survives to each temperature, and leave out anharmonicity and thermal expansion.", "An instability between the calculated wavevectors could be missed, as could a weak one to a uniform strain.", "The Debye temperature is that of a Debye spectrum with the same mean frequency, and can lie far from the usual one, which rests on the sound waves.", "Wavevectors q are in the reciprocal axes of the conventional cell.", "The vibrations are calculated without spin–orbit coupling, which can shift them with such heavy atoms.", "The remaining notes are on the crystal's structure and ground state.", "Without spin–orbit coupling, the gap in r²SCAN+rVV10 of a compound of Pb, Bi or Po can be far wider than the real one, as it is in PbTe and Bi₂Te₃.", "With spin–orbit coupling a gap in r²SCAN+rVV10 is usually too narrow, so it needn't be nearer the real one than the gap without."], "caution": "Some of these results are doubtful; see the notes after them.", "values": {"has_imaginary_modes": false, "highest_frequency_cm-1": 539, "optical_frequencies_at_gamma_cm-1": [52, 69, 70, 72, 75, 79, 80, 84, 94, 95, 118, 122, 135, 148, 164, 194, 205, 275, 281, 296, 329, 375, 379, 396, 418, 469, 489], "highest_longitudinal_frequency_at_gamma_cm-1": 539, "frequencies_at_zone_boundary_cm-1": {"q = (1, 0, 0)": [25, 40, 50, 51, 56, 60, 68, 69, 81, 92, 98, 100, 102, 106, 137, 145, 148, 170, 205, 212, 271, 280, 303, 346, 392, 395, 414, 439, 440, 458], "q = (1/2, 1/2, 0)": [27, 33, 35, 58, 61, 65, 70, 76, 76, 84, 90, 110, 125, 125, 127, 144, 155, 163, 203, 210, 281, 282, 292, 338, 377, 392, 428, 435, 452, 501], "q = (0, 0, 1/2)": [36, 36, 45, 45, 58, 58, 69, 69, 71, 71, 102, 102, 109, 109, 144, 144, 155, 155, 218, 218, 284, 284, 328, 328, 386, 386, 447, 447, 457, 457], "q = (1/2, 1/2, 1/2)": [39, 40, 45, 46, 54, 60, 62, 68, 79, 82, 90, 100, 110, 116, 134, 135, 147, 152, 202, 208, 285, 297, 321, 332, 370, 378, 414, 440, 470, 474], "q = (1, 0, 1/2)": [41, 41, 48, 48, 58, 58, 75, 75, 89, 89, 101, 101, 118, 118, 142, 142, 145, 145, 200, 200, 281, 281, 340, 340, 363, 363, 444, 444, 464, 464]}, "dispersion_cm-1": {"(ζ, 0, 0)": {"ζ = 0": [0, 0, 0, 52, 70, 70, 72, 75, 79, 84, 92, 94, 95, 122, 126, 135, 148, 164, 194, 228, 275, 281, 306, 329, 375, 396, 418, 449, 469, 489], "ζ = 1/2*": [32, 35, 49, 57, 59, 59, 75, 78, 81, 86, 90, 97, 105, 116, 129, 136, 157, 161, 207, 214, 276, 286, 309, 340, 381, 392, 436, 448, 448, 472], "ζ = 1": [25, 40, 50, 51, 56, 60, 68, 69, 81, 92, 98, 100, 102, 106, 137, 145, 148, 170, 205, 212, 271, 280, 303, 346, 392, 395, 414, 439, 440, 458]}, "(0, ζ, 0)": {"ζ = 0": [0, 0, 0, 52, 69, 70, 72, 75, 79, 80, 84, 95, 118, 122, 134, 148, 156, 164, 194, 205, 275, 295, 296, 375, 379, 380, 396, 418, 469, 539], "ζ = 1/2": [11, 33, 46, 51, 58, 68, 70, 74, 79, 82, 93, 101, 125, 127, 132, 144, 155, 164, 188, 214, 280, 287, 299, 358, 377, 391, 398, 434, 457, 508], "ζ = 1": [25, 40, 50, 51, 56, 60, 68, 69, 81, 92, 98, 100, 102, 106, 137, 145, 148, 170, 205, 212, 271, 280, 303, 346, 392, 395, 414, 439, 440, 458]}, "(0, 0, ζ)": {"ζ = 0": [0, 0, 0, 52, 70, 72, 75, 78, 79, 84, 89, 94, 95, 122, 135, 144, 148, 164, 194, 271, 275, 281, 329, 353, 375, 396, 399, 418, 469, 489], "ζ = 1/4*": [16, 23, 46, 52, 60, 62, 71, 73, 80, 85, 86, 96, 115, 118, 121, 147, 152, 162, 204, 240, 275, 291, 328, 339, 377, 399, 415, 430, 465, 481], "ζ = 1/2": [36, 36, 45, 45, 58, 58, 69, 69, 71, 71, 102, 102, 109, 109, 144, 144, 155, 155, 218, 218, 284, 284, 328, 328, 386, 386, 447, 447, 457, 457]}}, "density_of_states": {"bin_width_cm-1": 40, "percent_of_modes": [6, 22, 16, 14, 3, 5, 3, 7, 4, 7, 5, 7, 2, 0]}, "mean_frequency_cm-1": 193, "mean_frequency_by_element_cm-1": {"Bi": 91, "O": 337, "Se": 109}, "debye_temperature_of_the_mean_frequency_K": 370, "widest_gap_cm-1": 16, "branch_groups": [{"branches": 18, "range_cm-1": [0, 170], "kinetic_energy_percent": {"Bi": 64, "Se": 32}}, {"branches": 12, "range_cm-1": [186, 539], "kinetic_energy_percent": {"O": 93}}], "zero_point_energy_meV_per_atom": 35.9, "vibrational_free_energy_meV_per_atom": {"50 K": 35, "100 K": 29, "200 K": 7, "298 K": -26, "600 K": -167, "1000 K": -412}, "vibrational_entropy_J_per_K_mol_atoms": {"50 K": 6.6, "100 K": 15.0, "200 K": 27.3, "298 K": 36.0, "600 K": 52.4, "1000 K": 65.0}, "isochoric_heat_capacity_J_per_K_mol_atoms": {"50 K": 9.3, "100 K": 15.0, "200 K": 20.4, "298 K": 22.6, "600 K": 24.3, "1000 K": 24.7}, "isochoric_specific_heat_at_298_K_J_per_g_K": 0.213, "mean_on_site_force_constant_N_per_m": {"Bi": 145, "O": 118, "Se": 67}, "rms_displacement_along_one_axis_at_298_K_Å": null, "rms_displacement_along_one_axis_at_0_K_Å": null, "rms_displacement_by_axis_at_298_K_Å": null}, "measured": ["Measured on Bi2O2Se (I4/mmm): standard entropy 180 J/(mol K) (give or take 2.5, at 298 K, from decomposition pressures).", "Measured on Bi2O2Se (I4/mmm): standard entropy 36 J/(K·mol of atoms) (give or take 2.5, at 298 K, from decomposition pressures)."], "structure": {"cell": {"a": 9.985, "b": 6.789, "c": 6.963, "beta": 123.51}, "sites": [["Bi", "8f", 0.1355, 0.1845, 0.1679], ["O", "8f", 0.1146, 0.0965, 0.4808], ["Se", "4e", 0, 0.576, 0.25]], "relaxed_in": "r²SCAN+rVV10", "starting_structure": "a calculated one from the Alexandria database"}, "ground_state": {"method": "r²SCAN+rVV10", "program": "dft", "energy_above_hull_meV_per_atom": 127, "magnetic_order": "none"}, "notes_on_the_results": {"notes": ["No mode is imaginary at the wavevectors that were calculated. Between them the interpolation dips to 26i cm⁻¹ in a few modes, which is probably its own error. Calculated directly at q = (0, 1/2, 0), where it gave 26i, the lowest mode is 11 cm⁻¹. At its other dips, calculated directly, the lowest mode is 17 cm⁻¹ at q = (0, 1/4, 1/8).", "The zone's boundary is listed only where a wave doubles the cell. The softest mode there has 66% of its kinetic energy on Bi and 27% on Se. Se moves furthest.", "The displacements are unsettled and may be far off, and the sums at 50 to 200 K are less sure than the rest, since they rest on the longest waves, which the interpolation makes too soft.", "The dispersion's lines are in the reciprocal axes of the conventional cell, and run from Γ up to the wave that doubles the primitive cell. A point with * is interpolated, which is least sure for the lowest branches, and can make a real mode imaginary. At ζ = 0 the longitudinal modes have their shift for that direction. Here the interpolation may well make the lowest modes too soft.", "The remaining notes are on the crystal's structure and ground state.", "The crystal lies 127 meV per atom above another structure of this formula, one from the Materials Project in space group I4/mmm."]}, "run_times": {"this_property": ["r²SCAN+rVV10 single point, 2 runs (10 atoms, 144 k-points): 16 to 25 s each on 4 vCPUs (AMD EPYC).", "r²SCAN+rVV10 single point, 97 runs: from 10 s (10 atoms, 144 k-points) to 3.6 min (80 atoms, 18 k-points) on 16 vCPUs (AMD EPYC), summing to 79 min.", "r²SCAN DFPT permittivity and Born charges with their ground state (10 atoms, 80 k-points, further k-points of its own for the field's response): 47 s on 16 vCPUs (AMD EPYC).", "phonopy, phonon spectrum and thermal properties from given force constants (10 atoms): 4 s on 4 vCPUs (Intel Xeon).", "phonopy, phonon density of states from given force constants (10 atoms): 2 s on 4 vCPUs (Intel Xeon).", "phonopy, phonon dispersion from given force constants (10 atoms): 2 s on 4 vCPUs (Intel Xeon).", "Together these used 21 vCPU-hours."]}}